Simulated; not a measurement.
{"formula": "Sc3Ni2Al4", "space_group": "P-6", "property": "Bader charges", "method": {"name": "r²SCAN, with Bader's analysis of the density", "program": "our DFT code", "known_error": "In our tests on over 100 crystals, our DFT code's and VASP's mean charges of an element differed by 0.01 e in the median, and by about 0.3 e at most, in perchlorates, where our DFT code's match a calculation with all the electrons."}, "notes": ["Sites are numbered by element in the order of the structure's list, and are given only where an element's atoms differ by 0.05 e or more.", "A Bader charge is not an oxidation state: in a salt it's usually smaller, and in an alloy it also counts how the atoms share the space.", "Our own script averages the atoms' charges, and gives any maximum of the density on a bond between two like atoms of a non-metal or metalloid to those atoms.", "Electrons between the atoms, as in an electride, count as an atom's unless the density has a maximum there."], "structure": {"cell": {"a": 7.101, "c": 3.412}, "sites": [["Sc", "3j", 0.0274, 0.4161, 0], ["Ni", "1a", 0, 0, 0], ["Ni", "1d", "1/3", "2/3", 0.5], ["Al", "1f", "2/3", "1/3", 0.5], ["Al", "3k", 0.2482, 0.2454, 0.5]], "relaxed_in": "r²SCAN", "starting_structure": "a calculated one, made by putting other elements into a structure from the Materials Project or the Crystallography Open Database and relaxing it with the learned potential PET-OMat"}, "values": {"mean_charges_e": {"Sc": 1.47, "Ni": -2.48, "Al": 0.13}, "charges_of_unlike_sites_e": {"Ni1": -2.98, "Ni2": -1.97, "Al1": -1.65, "Al2": 0.73}, "mean_basin_volumes_Å3": {"Sc": 11.4, "Ni": 24.0, "Al": 16.7}}, "ground_state": {"method": "r²SCAN", "program": "our DFT code", "energy_above_hull_meV_per_atom": 12, "magnetic_order": "none"}, "run_times": {"this_property": ["Our DFT code, r²SCAN single point with Bader charges (9 atoms, 735 k-points): 32 s on 4 vCPUs (AMD EPYC)."]}}